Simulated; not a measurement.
{"formula": "La2MgAg", "space_group": "P4/mmm", "property": "electric field gradients and quadrupole couplings", "method": {"name": "r²SCAN", "program": "dft", "known_error": "In our tests on 74 crystals, 83 quadrupole couplings of various elements lay typically 10% from the measured ones, and within 25% four times in five, though small ones can be far off."}, "notes": ["The gradients are for atoms at rest. Vzz is the tensor's principal value of largest size. A coupling is the size of eQVzz/h, for the isotope's tabulated quadrupole moment Q (Stone, IAEA, INDC(NDS)-0833, 2021)."], "caution": "Some of these results are doubtful; see the notes after them.", "structure": {"cell": {"a": 3.919, "c": 7.679}, "sites": [["La", "2g", 0, 0, 0.2631], ["Mg", "1c", 0.5, 0.5, 0], ["Ag", "1d", 0.5, 0.5, 0.5]], "relaxed_in": "r²SCAN", "starting_structure": "a calculated one from the Alexandria database"}, "values": {"sites": {"La": {"Vzz_1e21_V_per_m2": 3.69, "asymmetry": 0.0, "Vzz_axis": "along c (towards a neighbouring La)", "isotope": "139La", "quadrupole_coupling_size_MHz": 18.4, "highest_NQR_line_MHz": 3.94}, "Mg": {"Vzz_1e21_V_per_m2": 0.56, "asymmetry": 0.0, "isotope": "25Mg", "quadrupole_coupling_size_MHz": 2.68, "highest_NQR_line_MHz": 0.805}, "Ag": {"Vzz_1e21_V_per_m2": -2.94, "asymmetry": 0.0}}}, "ground_state": {"method": "r²SCAN", "program": "dft", "energy_above_hull_meV_per_atom": 19, "magnetic_order": "none"}, "notes_on_the_results": {"notes": ["At Mg and Ag, a coarser mesh of k-points may change the gradient by up to a quarter, or by 0.04 × 10²¹ V/m² where it is small.", "The remaining notes are on the crystal's structure and ground state.", "Learned potentials relaxed some other structures of this formula and put them higher, and DFT didn't calculate them, so one may still be lower."]}, "run_times": {"this_property": ["r²SCAN single point with electric field gradients (4 atoms, 8,712 k-points): 16 s on 16 vCPUs (AMD EPYC).", "r²SCAN single point with electric field gradients (4 atoms, 3,388 k-points): 30 s on 4 vCPUs (AMD EPYC).", "Together these used 6.3 vCPU-minutes."]}}